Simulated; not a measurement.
{"formula": "CaNi2O4", "space_group": "C2/m", "property": "orbital make-up of the electronic states", "method": {"name": "r²SCAN+U (U = 2.4 eV on Ni), with Löwdin's projections of the states", "program": "our DFT code", "known_error": "In our tests on eleven compounds of Cr to Ni, VASP's U, which acts on other orbitals than our DFT code's, gave the d states 1 to 9 points more of the valence edge, in one made the lowest empty state another band's, and moved the d states' centre up by up to 0.4 eV and the anion's p down by up to 0.6 in the five where those were compared, while another choice of orbitals often changes a share by 10 to 60% of itself."}, "notes": ["Our DFT code projects the states on free atoms' orbitals, made orthogonal by Löwdin's method, and our own script averages over energy, so counts and shares are approximate.", "A shell's centre is the mean energy of the middle 80% of its filled states, over all its element's atoms, and its marks are the means around their 10% and 90% points. Its count includes its share of the bonds, so a formally empty shell has one too.", "What a shell has below the lowest energy that is counted, as in the 2s bands of N, O and F, is left out, so its count can be short.", "Energies are from the valence-band top, and states are counted down to −12 eV. A shell may have gaps between its marks, so its centre is a mean and needn't be a level. Weight in a distant band can pull a mark far out, and the centre too.", "The U lowers the filled states of the shell that it acts on and raises the empty ones, so these figures depend on its size.", "The shares of the highest filled and the lowest empty state are means over any states that are degenerate with them. Those within 0.3 eV can differ, since a flatter band nearby can outweigh that state.", "The rest of the states lies in shells that aren't named, such as most elements' outer s, or in no orbital, as between the atoms. Most metals' empty p shells aren't projected on, so their neighbours' counts and shares take in part of that weight.", "The empty d shell of Ca is projected on for the shares, and not for the counts.", "The d shell of Ca is wide enough to take in part of the neighbours' states, so its weight in the filled states can be too high.", "The remaining notes are on the crystal's structure and ground state.", "In our tests on oxides, the gap in r²SCAN with a U missed measured ones by 0.5 eV on average, and was about as often too wide as too narrow.", "r²SCAN+U can choose the wrong magnetic order, or give one to a crystal that really has none."], "caution": "The crystal's structure or ground state is in some doubt; see the notes after the results.", "structure": {"cell": {"a": 10.256, "b": 6.291, "c": 6.159, "beta": 127.67}, "sites": [["Ca", "4i", 0.3934, 0, 0.6548], ["Ni", "2a", 0, 0, 0], ["Ni", "2c", 0, 0, 0.5], ["Ni", "4e", 0.25, 0.25, 0], ["O", "4i", 0.2259, 0, 0.2151], ["O", "4i", 0.2762, 0, 0.8536], ["O", "8j", 0.0206, 0.1958, 0.7504]], "relaxed_in": "r²SCAN+U (U = 2.4 eV on Ni)", "starting_structure": "a calculated one from the Materials Project"}, "values": {"filled_shells": {"Ni 3d": {"electrons_per_atom": 8.1, "centre_eV": -3.81, "lower_mark_eV": -6.0, "upper_mark_eV": -1.8}, "O 2p": {"electrons_per_atom": 5.1, "centre_eV": -3.35, "lower_mark_eV": -5.9, "upper_mark_eV": -1.2}}, "shares_within_0.3_eV_of_the_valence_band_top_percent": {"O 2p": 71, "Ni 3d": 25, "Ca 3d": 2, "the rest": 2}, "shares_within_0.3_eV_of_the_conduction_band_bottom_percent": {"O 2p": 49, "Ni 3d": 42, "Ca 3d": 3, "the rest": 6}, "shares_of_the_highest_filled_state_percent": {"O 2p": 73, "Ni 3d": 24, "Ca 3d": 2, "the rest": 1}, "shares_of_the_lowest_empty_state_percent": {"O 2p": 45, "Ni 3d": 43, "Ca 3d": 4, "the rest": 9}, "other_spins_edge_below_the_valence_band_top_eV": 0.88, "other_spins_edge_above_the_conduction_band_bottom_eV": 1.48, "top_and_bottom_have_opposite_spins": false}, "ground_state": {"method": "r²SCAN+U", "program": "our DFT code", "energy_above_hull_meV_per_atom": 98, "magnetic_order": "ferromagnetic"}, "notes_on_the_results": {"notes": ["The remaining notes are on the crystal's structure and ground state.", "Another structure of this formula, one from the Materials Project in space group Pnma, lies 88 meV per atom below the crystal.", "The electrons with a U may settle in several states, and this is the lowest that a search found in this cell."]}, "run_times": {"this_property": ["Our DFT code, r²SCAN+U single point with density of states, 2 runs (14 atoms, 7×7×7 k-mesh, 13×13×13 k-mesh for the density of states, spin-polarised): 1.8 to 2.5 min each on 16 vCPUs.", "Of these, the runs added for the analysis of the shells (methods run: r²SCAN+U) used 40 vCPU-minutes.", "Of these, the runs added for the analysis of the band edges (methods run: r²SCAN+U) used 29 vCPU-minutes.", "A calculation may also rest on runs that weren't added for it."]}}